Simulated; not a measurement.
{"formula": "Cs3AuHF", "space_group": "P2_1/m", "property": "Mössbauer parameters", "of": {"nucleus": "197Au"}, "method": {"name": "r²SCAN+rVV10", "program": "dft", "known_error": "Those of linear gold(I) were 11 to 38% too small, and those of square-planar gold(III) up to 1.9 mm/s off, most of all where the measured one is near zero."}, "notes": ["Spin–orbit coupling is left out, which can move the gradients at and beside Au. In our tests it moved some heavy elements' by next to nothing, and Bi's in Bi₂Se₃ by over half.", "The line was fitted to shifts from −1.47 to +2.45 mm/s, so one outside that range may be further off.", "The remaining notes are on the crystal's structure and ground state.", "In our tests on compounds of Rh, Ir, Pd, Pt or Au with oxygen or a halogen, the gap in r²SCAN+rVV10 was typically 30 to 50% narrower than HSE06's, which may itself be too wide."], "caution": "The crystal's structure or ground state is in some doubt; see the notes after the results.", "structure": {"cell": {"a": 8.05, "b": 4.599, "c": 11.457, "beta": 103.01}, "sites": [["Cs", "2e", 0.0634, 0.25, 0.1627], ["Cs", "2e", 0.5312, 0.25, 0.1547], ["Cs", "2e", 0.7122, 0.25, 0.526], ["Au", "2e", 0.1568, 0.25, 0.6852], ["H", "2e", 0.7394, 0.25, 0.9428], ["F", "2e", 0.3756, 0.25, 0.3527]], "relaxed_in": "r²SCAN+rVV10", "starting_structure": "a calculated one from the Alexandria database"}, "values": {"sites": {"Au": {"isomer_shift_mm_per_s": null, "quadrupole_splitting_mm_per_s": 0.13, "Vzz_1e21_V_per_m2": 1.23, "asymmetry": 0.23, "Vzz_axis": "at 47° to its shortest bond (to Cs)"}}}, "ground_state": {"method": "r²SCAN+rVV10", "program": "dft", "energy_above_hull_meV_per_atom": 57, "magnetic_order": "none"}, "notes_on_the_results": {"notes": ["The parameters are for atoms at rest. Velocities are for the γ ray of 77.3 keV. The splitting has the sign of eQVzz, for the ground level's tabulated quadrupole moment Q of +547 mb (Stone, IAEA, INDC(NDS)-0833, 2021).", "At Au the isomer shift comes out as +8.85 mm/s.", "By Löwdin's projections in the DFT code, Au's d orbitals hold 9.82 electrons, and dxy + dx²−y² − (dxz + dyz)/2 − dz² is 0.00, with z along the axis of Vzz. These counts move charge from anions to cations, so they compare only between sites with like neighbours, and to about 0.03 electron. A positive imbalance makes Vzz more positive, but uneven p orbitals, which aren't counted, often outweigh it.", "The isomer shift is against a source in Pt, from the density at the nucleus by a straight line that is fitted to the measured shifts of 12 sites. It misses those by nearly a fifth of their range, so the shift isn't given as a value.", "The remaining notes are on the crystal's structure and ground state.", "The crystal's relaxation moved far from the starting structure."]}, "run_times": {"this_property": ["r²SCAN+rVV10 single point with electric field gradients (12 atoms, 96 k-points): 50 s on 4 vCPUs (Intel Xeon).", "r²SCAN+rVV10 single point (12 atoms, 96 k-points): 43 s on 16 vCPUs (Intel Xeon).", "Together these used 15 vCPU-minutes."]}}